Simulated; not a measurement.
{"formula": "C6H4I2N2O2", "space_group": "P2_1/c", "property": "electric field gradients and quadrupole couplings", "method": {"name": "r²SCAN+rVV10", "program": "dft", "known_error": "In our tests on 74 crystals, 83 quadrupole couplings of various elements lay typically 10% from the measured ones, and within 25% four times in five, though small ones can be far off."}, "notes": ["The gradients are for atoms at rest. Vzz is the tensor's principal value of largest size. A coupling is the size of eQVzz/h, for the isotope's tabulated quadrupole moment Q (Stone, IAEA, INDC(NDS)-0833, 2021). A site's number counts its element's sites in the structure's order.", "Spin–orbit coupling is left out, which can move the gradients at and beside I. In our tests it moved some heavy elements' by next to nothing, and Bi's in Bi₂Se₃ by over half.", "Our tests had no ²H, and no ¹⁴N in a molecule. Where water or a CH₃, NH₃ or NH₄ group turns, a measured coupling is an average, and can be far smaller."], "caution": "Some of these results are doubtful; see the notes after them.", "values": {"sites": {"C1": {"Vzz_1e21_V_per_m2": -1.95, "asymmetry": 0.8}, "C2": {"Vzz_1e21_V_per_m2": -2.26, "asymmetry": 0.99}, "C3": {"Vzz_1e21_V_per_m2": 2.17, "asymmetry": 0.52}, "C4": {"Vzz_1e21_V_per_m2": 3.01, "asymmetry": 0.31}, "C5": {"Vzz_1e21_V_per_m2": 2.72, "asymmetry": 0.58}, "C6": {"Vzz_1e21_V_per_m2": 2.08, "asymmetry": 0.4}, "H1": {"Vzz_1e21_V_per_m2": 3.63, "asymmetry": 0.18, "isotope": "2H", "quadrupole_coupling_size_MHz": 0.251, "highest_NQR_line_MHz": 0.199}, "H2": {"Vzz_1e21_V_per_m2": 2.83, "asymmetry": 0.06, "isotope": "2H", "quadrupole_coupling_size_MHz": 0.196, "highest_NQR_line_MHz": 0.15}, "H3": {"Vzz_1e21_V_per_m2": 3.7, "asymmetry": 0.17, "isotope": "2H", "quadrupole_coupling_size_MHz": 0.256, "highest_NQR_line_MHz": 0.203}, "H4": {"Vzz_1e21_V_per_m2": 2.86, "asymmetry": 0.09, "isotope": "2H", "quadrupole_coupling_size_MHz": 0.198, "highest_NQR_line_MHz": 0.153}, "O1": {"Vzz_1e21_V_per_m2": -22.7, "asymmetry": 0.53, "isotope": "17O", "quadrupole_coupling_size_MHz": 14.1, "highest_NQR_line_MHz": 4.02}, "O2": {"Vzz_1e21_V_per_m2": -22.1, "asymmetry": 0.59, "isotope": "17O", "quadrupole_coupling_size_MHz": 13.7, "highest_NQR_line_MHz": 3.87}, "N1": {"Vzz_1e21_V_per_m2": -8.68, "asymmetry": 0.24, "isotope": "14N", "quadrupole_coupling_size_MHz": 4.29, "highest_NQR_line_MHz": 3.48}, "N2": {"Vzz_1e21_V_per_m2": -2.52, "asymmetry": 0.21, "isotope": "14N", "quadrupole_coupling_size_MHz": 1.24, "highest_NQR_line_MHz": 0.998}, "I1": {"Vzz_1e21_V_per_m2": 120, "asymmetry": 0.07, "Vzz_axis": "towards a neighbouring C", "isotope": "127I", "quadrupole_coupling_size_MHz": 1989, "highest_NQR_line_MHz": 596}, "I2": {"Vzz_1e21_V_per_m2": 117, "asymmetry": 0.04, "Vzz_axis": "towards a neighbouring C", "isotope": "127I", "quadrupole_coupling_size_MHz": 1948, "highest_NQR_line_MHz": 584}}}, "structure": {"cell": {"a": 7.48, "b": 12.629, "c": 10.017, "beta": 106.28}, "sites": [["C", "4e", 0.0794, 0.0219, 0.252], ["C", "4e", 0.098, 0.6503, 0.4791], ["C", "4e", 0.0976, 0.1433, 0.0663], ["C", "4e", 0.1135, 0.5341, 0.2885], ["C", "4e", 0.1804, 0.0781, 0.1787], ["C", "4e", 0.1992, 0.5965, 0.4013], ["H", "4e", 0.1209, 0.7333, 0.6581], ["H", "4e", 0.1974, 0.4936, 0.2324], ["H", "4e", 0.3235, 0.6885, 0.6369], ["H", "4e", 0.3497, 0.6035, 0.433], ["O", "4e", 0.4541, 0.5118, 0.6943], ["O", "4e", 0.4731, 0.144, 0.2873], ["N", "4e", 0.1912, 0.711, 0.5901], ["N", "4e", 0.3847, 0.0693, 0.2232], ["I", "4e", 0.1992, 0.5775, 0.9205], ["I", "4e", 0.2562, 0.2273, 0.9595]], "relaxed_in": "r²SCAN+rVV10", "starting_structure": "a measured one from the Crystallography Open Database"}, "ground_state": {"method": "r²SCAN+rVV10", "program": "dft", "energy_above_hull_meV_per_atom": 479, "magnetic_order": "none"}, "notes_on_the_results": {"notes": ["By Löwdin's projections, I1's p orbital along the axis of Vzz holds 1.04 electrons, and the two across it 1.95 each on average; I2's p orbital along the axis of Vzz holds 1.06 electrons, and the two across it 1.94 each on average. These counts move charge from anions to cations, so they compare only between sites with like neighbours, and to about 0.03 electron. In our tests such counts followed large changes of a gradient, but not always those of about 10%.", "Where the asymmetry is near 1, Vzz's sign and axis say little.", "The remaining notes are on the crystal's structure and ground state.", "In our tests on crystals of molecules, so narrow a gap in r²SCAN+rVV10 was typically 25 to 40% narrower than HSE06's, which may itself be too narrow."]}, "run_times": {"this_property": ["r²SCAN+rVV10 single point with electric field gradients (64 atoms, 48 k-points): 46 s on 16 vCPUs (Intel Xeon).", "r²SCAN+rVV10 single point (64 atoms, 48 k-points): 2.0 min on 16 vCPUs (Intel Xeon).", "Together these used 44 vCPU-minutes."]}}